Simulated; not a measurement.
{"formula": "HfTiN2", "space_group": "P4/mmm", "property": "core-level shift in X-ray photoemission", "of": {"line": "N 1s", "reference": "TiN, in space group 225"}, "method": {"name": "r²SCAN without spin–orbit coupling, with a core electron lifted to the Fermi level on one atom in a supercell of 32 atoms, and the valence electrons relaxed (ΔSCF). Our own script subtracts the reference crystal's result", "program": "VASP 6.6.1", "known_error": "In our tests on 43 lines of metals it missed the measured shifts by 0.3 eV on average, and Pd's and Pt's in intermetallics were about 0.6 too high."}, "notes": ["The sites of N are numbered as the structure lists them, and a value without a site is the mean over its atoms.", "A positive shift is a higher binding energy than the reference's. The initial-state part is from the level's depth in the ground state, and the screening part is positive where the hole is screened less well than in the reference. Satellites, vibrations and surfaces are left out.", "The level's depth is from the crystal's own cell, and the screening part from two runs of the supercell with the same settings, with the hole and without. There the hole's atom is a species of its own, and the others may have softer PAW files.", "The reference was calculated at its measured structure."], "structure": {"cell": {"a": 3.116, "c": 4.395}, "sites": [["Hf", "1a", 0, 0, 0], ["Ti", "1d", 0.5, 0.5, 0.5], ["N", "1b", 0, 0, 0.5], ["N", "1c", 0.5, 0.5, 0]], "relaxed_in": "r²SCAN", "starting_structure": "an ordered model of a disordered alloy, made by putting other elements into a structure from the Materials Project or the Crystallography Open Database and relaxing it with the learned potential PET-OMat"}, "values": {"binding_energy_from_the_fermi_level_eV": 397.4, "binding_energy_shift_eV": 0.23, "initial_state_part_eV": 0.16, "screening_part_eV": 0.07, "binding_energy_from_the_fermi_level_by_site_eV": {"N1": 397.29, "N2": 397.51}, "binding_energy_shift_by_site_eV": {"N1": 0.12, "N2": 0.34}, "initial_state_part_by_site_eV": {"N1": 0.13, "N2": 0.18}, "screening_part_by_site_eV": {"N1": -0.01, "N2": 0.15}, "counted_from": "the Fermi level", "reference_counted_from": "the Fermi level"}, "ground_state": {"method": "r²SCAN", "program": "our DFT code", "energy_above_hull_meV_per_atom": 46, "magnetic_order": "none"}, "notes_on_the_results": {"notes": ["The remaining notes are on the crystal's structure and ground state.", "Another structure of this formula, one from Alexandria in space group I4_1/amd, lies 6 meV per atom below the crystal."]}, "run_times": {"this_property": ["VASP, r²SCAN ground state with its core levels, 2 runs: 46 s (2 atoms, 22×22×22 k-mesh) and 57 s (4 atoms, 4,840 k-points) on 16 vCPUs (AMD EPYC).", "VASP, r²SCAN ΔSCF core-level binding energy from a ground state and a core-hole run, 3 runs (4×4×4 k-mesh): from 2.2 min (32 atoms) to 6.1 min (54 atoms) on 16 vCPUs (AMD EPYC), summing to 12 min.", "Together these used 3.7 vCPU-hours.", "Its runs, timed or not, include those on its reference."]}}